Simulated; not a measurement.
{"step": "HCOOH* → HCOO* + H*", "face": "Ni(111)", "about": "Part of a network of reactions for the thermal atomic layer deposition of Ni on itself. The slab was cut from the crystal at rev-vdW-DF2's lattice (a = 3.497 Å), and is 6.1 Å thick, with its lowest 50% of atoms held. It's a magnet in rev-vdW-DF2, with up to 0.7 μB on an atom, and the learned potentials that proposed its structures take no spin. In rev-vdW-DF2's tests of this slab with Cl, CO and an adatom, a finer k-mesh than the energies' moved an energy of adsorption by up to 0.01 eV (0.8%), a wider cell (where the site was the same) by 0.007 eV (0.4%), and more held layers by 0.01 eV (0.6%), where the percentages are of those energies' mean size. r²SCAN+rVV10 makes the clean slab a stronger magnet than rev-vdW-DF2 does (0.81 μB an atom against 0.65), and can stand apart on it: counted from CH₄ and H₂, it puts a C atom 0.48 eV higher, against at most 0.13 on the pure metals without spin.", "method": "Plane-wave PAW DFT in our DFT code. rev-vdW-DF2 made the structures and vibrations, from starts that learned potentials proposed, and r²SCAN+rVV10, optB88-vdW and RPBE are single points on those structures. optB88-vdW is close kin to rev-vdW-DF2, so their agreement shows little, and RPBE has no dispersion, so it binds large fragments too weakly. A star marks what is adsorbed. Each fragment is alone in its cell on a clean face, where a film that grows is crowded and rough. Energies are electronic, with no zero-point energy unless they say so. The slab is Ni64, with its lowest 32 atoms held, in a cell of 0.85 nm² by 22.5 Å, with a dipole correction. Its k-mesh is 2×2 shifted for structures and 3×3 shifted for energies, which are extrapolated from a Gaussian smearing of 0.2 eV. Each energy had a search for lower electronic states. rev-vdW-DF2's also tested for a magnet, and the other methods have spin only where it found one. Wavenumbers are with the slab held still, so by the reduced mass the stretch of a bond to one of its atoms is too low, by up to about half where that atom is much the lighter. Reactants and products are each at their lowest found, and apart, from runs that aren't among those timed here. Free molecules and solids were relaxed in rev-vdW-DF2 too, in cells and meshes of their own, and each method has one cutoff for them and the slab. Atoms count as bonded within 1.22 times the sum of their covalent radii plus 0.1 Å, and hollows of different stacking aren't told apart.", "search": "The learned potential PET-MAD began 18 scans and 40 guesses with the bonds half made, and refined the lowest, which it also tried at 24 other places. Another learned potential climbed from 32 copies of the lowest tops. DFT tried 1 of the lowest paths, and a lower one may exist. Moves between sites and conformers are taken to be faster than the step. One calculator jumped between all these structures, which is the likely cause of any warning on its trajectory's energy.", "known_errors": ["Against 15 barriers of small molecules on Ru, Rh, Ir and NiAl, derived from measurements (three are those of functionals that match molecular beams, one of them RPBE), the mean absolute error was 0.41 eV (46% of the mean size) in rev-vdW-DF2, 0.50 (55%) in r²SCAN+rVV10, 0.35 (39%) in optB88-vdW and 0.16 (18%) in RPBE. On average rev-vdW-DF2 put the 7 from the gas 0.56 eV (77%) too low, the 5 splittings on the surface 0.29 eV (31%) too low and the 3 recombinations 0.28 eV (22%) too high. In rev-vdW-DF2, 29 differences between them of over 0.2 eV (0.87 on average) were 58% off, and 86% had the right sign. So rev-vdW-DF2 missed our pass mark (0.2 eV and 25%, with differences under 50% off and 85% right in sign). RPBE met it. Trends between faces are barely tested. No measured case had a halogen, a precursor or a large ligand, or was on Mo or a silicide.", "A random 162 steps were searched again on PET-MAD alone, about three times as hard and from another seed. In rev-vdW-DF2 its top was over 0.1 eV lower (about 14% of a typical barrier) in 24, and that much higher in 11. Only 10 of the lower ones were converged saddles that lead to the products, and those were at most 0.5 eV lower.", "As a test of the program alone, VASP made r²SCAN+rVV10 single points on the same structures for 1099 steps of smaller fragments without spin. Its barriers differed from our DFT code's by a mean 0.004 eV (0.6% of their mean size), and by at most 0.03."], "outcome": "The top is a saddle that was converged on DFT's forces, with a negative curvature along its mode. DFT relaxations from its two sides gave the structures before and after it. Those could stop at 0.05 eV/Å, so either may be a shelf and no true minimum.", "top_above_the_reactants_eV": {"rev-vdW-DF2": 0.37, "r²SCAN+rVV10": 0.38, "optB88-vdW": 0.38, "RPBE": 0.45, "range": "0.08 eV, 20% of their mean size (0.01 eV without RPBE)"}, "top_above_the_free_molecule_eV": {"rev-vdW-DF2": -0.3, "r²SCAN+rVV10": -0.46, "optB88-vdW": -0.34, "RPBE": 0.4, "range": "0.86 eV, 229% of their mean size (0.16 eV without RPBE)", "signs": "differ, but only by RPBE's"}, "reaction_energy_eV": {"rev-vdW-DF2": -0.71, "r²SCAN+rVV10": -1.0, "optB88-vdW": -0.73, "RPBE": -0.52, "range": "0.48 eV, 65% of their mean size (0.29 eV without RPBE)", "signs": "agree"}, "rates": {"about": "By transition-state theory, at kT/h over the highest in free energy of the top and the two sides, with no tunnelling, diffusion or count of equivalent paths. Where two fragments meet, a constant is per site, and is to be multiplied by both coverages. The adsorbate's atoms vibrate harmonically on a rigid slab, with imaginary modes and those under 50 cm⁻¹ raised to that, which understates the entropy of what is loosely bound.", "°C": [200, 300, 400], "forward": {"rev-vdW-DF2_zero_point_change_to_the_top_eV": -0.19, "rev-vdW-DF2_prefactor_over_the_top_at_300_°C_per_s": "5.8e+12", "log10_rate_constant_per_s": {"rev-vdW-DF2": [10.8, 11.2, 11.5], "r²SCAN+rVV10": [10.8, 11.2, 11.5], "optB88-vdW": [10.8, 11.2, 11.5], "RPBE": [9.9, 10.5, 10.9], "range": [0.9, 0.7, 0.6], "range_without_RPBE": [0.0, 0.0, 0.0]}}, "backward": {"rev-vdW-DF2_zero_point_change_to_the_top_eV": -0.1, "rev-vdW-DF2_prefactor_over_the_top_at_300_°C_per_s": "4.5e+13", "log10_rate_constant_per_s": {"rev-vdW-DF2": [3.1, 5.0, 6.4], "r²SCAN+rVV10": [0.0, 2.5, 4.2], "optB88-vdW": [2.8, 4.8, 6.2], "RPBE": [4.3, 6.0, 7.2], "range": [4.3, 3.5, 3.0], "range_without_RPBE": [3.1, 2.5, 2.2]}}, "from_the_gas": {"about": "Of an ideal gas that is trapped at every collision, and then either leaves or takes this step, on 15 sites a nm².", "collisions_per_site_and_s_at_10_Pa": [12000.0, 11000.0, 10000.0], "log10_chance_per_collision": {"rev-vdW-DF2": [0.0, -0.1, -0.3], "r²SCAN+rVV10": [0.0, 0.0, 0.0], "optB88-vdW": [0.0, -0.1, -0.2], "RPBE": [-6.3, -5.7, -5.2], "range": [6.3, 5.7, 5.2], "range_without_RPBE": [0.0, 0.1, 0.3]}}}, "in_rev-vdW-DF2": {"apart": {"HCOOH*": "O to 1 Ni", "H*": "H to 3 Ni", "HCOO*": "O to 1 Ni (×2)"}, "along_the_path": {"before": {"eV_against_the_top_on_the_structures_mesh": -0.37, "parting_O4–H5_Å": 1.02, "bonded": "O to 1 Ni"}, "top": {"eV_against_the_top_on_the_structures_mesh": 0.0, "parting_O4–H5_Å": 1.48, "bonded": "O to 1 Ni; H to 2 Ni"}, "after": {"eV_against_the_top_on_the_structures_mesh": -0.87, "parting_O4–H5_Å": 2.48, "bonded": "O to 1 Ni (×2); H to 3 Ni"}}, "at_the_top": {"bonds_to_the_slab_Å": {"O1–Ni(s)": [1.92], "H5–Ni(s)": [1.76, 1.76]}, "own_bonds_Å": {"O1–C2": 1.27, "C2–H3": 1.11, "C2–O4": 1.26}, "bader_charge_e": -0.45, "bader_charges_e": {"O1": -1.12, "C2": 1.58, "H3": 0.08, "O4": -1.06, "H5": 0.07}, "work_function_eV": {"clean": 5.33, "with_it": 5.12}, "d_band_centre_of_the_bonded_atoms_when_clean_eV": -1.46, "moment_of_the_cell_μB": {"clean": 41.45, "with_it": 41.09}, "largest_move_of_a_slab_atom_Å": 0.15, "wavenumbers_cm-1": "846i 50 67 93 231 283 336 662 731 777 968 1283 1320 1525 2907", "structure_Å": "O1 0.00 0.00 2.08; C2 -0.85 0.49 2.88; H3 -0.60 0.35 3.96; O4 -1.92 1.11 2.64; H5 -2.19 1.26 1.20; Ni(s) -0.04 0.02 0.15; Ni(s) -2.54 0.02 0.00; Ni(s) -1.29 2.18 0.00"}}, "notes": ["No barrier was sought between the gas and its adsorbed state."], "run_times": ["a search for a fragment's poses with the learned potential PET-MAD (69 atoms): 486 s on 16 vCPUs (AMD EPYC).", "a search for a step's saddles with the learned potential PET-MAD (69 atoms): 1,064 s on 16 vCPUs (AMD EPYC).", "rev-vdW-DF2 search for a saddle and its ends in our DFT code, with the learned potential PET-MAD choosing the steps (69 atoms): 664 s on 16 vCPUs (AMD EPYC).", "rev-vdW-DF2 relaxation of a slab in our DFT code (64 atoms): 78 s on 16 vCPUs (AMD EPYC).", "rev-vdW-DF2 single point on a slab in our DFT code, with a search for lower electronic states, 3 runs (64 to 69 atoms): 145 to 168 s each on 16 vCPUs (AMD EPYC, Intel Xeon).", "r²SCAN+rVV10 single point on a slab in our DFT code, with a search for lower electronic states, 2 runs (64 to 69 atoms): 550 to 891 s each on 16 vCPUs (Intel Xeon).", "optB88-vdW single point on a slab in our DFT code, with a search for lower electronic states, 2 runs (64 to 69 atoms): 158 to 211 s each on 16 vCPUs (AMD EPYC).", "RPBE single point on a slab in our DFT code, with a search for lower electronic states, 2 runs (64 to 69 atoms): 316 to 405 s each on 16 vCPUs (Intel Xeon).", "searches for saddles and their ends with a learned potential, and not DFT (69 atoms): 16 s on one shared H100.", "rev-vdW-DF2 force constants of an adsorbate by finite differences in our DFT code (69 atoms): 1,082 s on 16 vCPUs (Intel Xeon)."]}